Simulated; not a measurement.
{"formula": "Ta2WFe", "space_group": "P4/mmm", "property": "Bader charges", "method": {"name": "r²SCAN, with Bader's analysis of the density", "program": "our DFT code", "known_error": "In our tests on over 100 crystals, our DFT code's and VASP's mean charges of an element differed by 0.01 e in the median, and by about 0.3 e at most, in perchlorates, where our DFT code's match a calculation with all the electrons."}, "notes": ["A Bader charge is not an oxidation state: in a salt it's usually smaller, and in an alloy it also counts how the atoms share the space.", "Our own script averages the atoms' charges, and gives any maximum of the density on a bond between two like atoms of a non-metal or metalloid to those atoms.", "Electrons between the atoms, as in an electride, count as an atom's unless the density has a maximum there.", "The values leave out spin–orbit coupling.", "The remaining notes are on the crystal's structure and ground state.", "r²SCAN puts the magnetic metals Cr, Fe and Co too low in energy beside many of their compounds, so one that has been made can seem unstable, most of all where that element is among its competing phases.", "r²SCAN can give a metal moments that are too large, or that the real one lacks, and can choose the wrong order."], "values": {"mean_charges_e": {"Ta": 0.75, "W": -0.78, "Fe": -0.73}, "mean_basin_volumes_Å3": {"Ta": 14.9, "W": 18.6, "Fe": 14.6}}, "structure": {"cell": {"a": 3.178, "c": 6.228}, "sites": [["Ta", "2g", 0, 0, 0.2577], ["W", "1c", 0.5, 0.5, 0], ["Fe", "1d", 0.5, 0.5, 0.5]], "relaxed_in": "r²SCAN", "starting_structure": "a calculated one from the Alexandria database"}, "ground_state": {"method": "r²SCAN", "program": "our DFT code", "energy_above_hull_meV_per_atom": 54, "magnetic_order": "ferromagnetic"}, "run_times": {"this_property": ["Our DFT code, r²SCAN single point with Bader charges (4 atoms, 3,388 k-points, spin-polarised): 88 s on 4 vCPUs (AMD EPYC)."]}}